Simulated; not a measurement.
{"formula": "Mg3ZrFe8", "space_group": "R3m", "property": "plasma frequency and Fermi velocity", "method": {"name": "r²SCAN", "program": "The DFT code and BoltzTraP2 26.3.1", "known_error": "In our tests on 28 metals, its plasma frequencies missed the measured ones by 13% in the median and were mostly too high, most of all in the magnets Fe and FeSn, at 1.7 and 2.6 times the measured."}, "notes": ["BoltzTraP2 interpolated the bands from 826 irreducible k-points. The sums over the Fermi surface are at 300 K, without spin–orbit coupling. The plasma frequency is Drude's, unscreened. All electrons are taken to have one mean free path λ, which isn't calculated. Correlations that make electrons heavier are left out.", "These are the figures of the magnetic order that is given, and can change much with that order.", "The remaining notes are on the crystal's structure and ground state.", "r²SCAN puts the magnetic metals Cr, Fe and Co too low in energy beside many of their compounds, so one that has been made can seem unstable, most of all where that element is among its competing phases.", "r²SCAN can give a metal moments that are too large, or that the real one lacks, and can choose the wrong order."], "values": {"plasma_frequency_eV": 3.54, "rms_fermi_velocity_1e5_m_per_s": 3.09, "resistivity_times_mean_free_path_1e-16_ohm_m2": 16.9, "lowest_plasma_frequency_eV": 3.37, "highest_plasma_frequency_eV": 3.63, "resistivity_times_mean_free_path_along_best_axis_1e-16_ohm_m2": 16.5, "resistivity_times_mean_free_path_along_worst_axis_1e-16_ohm_m2": 17.1, "spin_polarisation_of_current_percent": 70}, "structure": {"cell": {"a": 4.969, "c": 24.361}, "sites": [["Mg", "3a", 0, 0, 0], ["Mg", "3a", 0, 0, 0.1242], ["Mg", "3a", 0, 0, 0.4972], ["Zr", "3a", 0, 0, 0.623], ["Fe", "3a", 0, 0, 0.3105], ["Fe", "3a", 0, 0, 0.8115], ["Fe", "9b", 0.1664, 0.8336, 0.8943], ["Fe", "9b", 0.1671, 0.8329, 0.3946]], "relaxed_in": "r²SCAN", "starting_structure": "a calculated one from the Alexandria database"}, "ground_state": {"method": "r²SCAN", "program": "dft", "energy_above_hull_meV_per_atom": 112, "magnetic_order": "ferrimagnetic"}, "notes_on_the_results": {"notes": ["The plasma frequency is 3.63 eV in the ab plane and 3.37 along c, with a root mean square of 3.54.", "The resistivity times λ is 17.1 × 10⁻¹⁶ Ω m² in the ab plane and 16.5 along c, with a harmonic mean of 16.9.", "The mean plasma frequency is 3.26 eV for the majority spin and 1.38 eV for the minority spin, which add in squares. In these sums the two spins have 0.17 and 0.56 states per eV and atom, with root-mean-square velocities of 5.88 and 1.38 × 10⁵ m/s. With one relaxation time, the current's spin polarisation is 70%, in favour of the majority spin."]}, "run_times": {"this_property": ["r²SCAN single point with band energies, 8 runs (12 atoms, 512 k-points, spin-polarised): from 24 s (bands at 58 k-points) to 87 s (bands at 320 k-points) on 16 vCPUs (AMD EPYC), summing to 8.1 min.", "BoltzTraP2, band interpolation and Boltzmann transport, 4 runs (12 atoms, 18 bands): from 8 s (132 irreducible k-points) to 15 s (826 irreducible k-points) on 4 vCPUs (AMD EPYC), summing to 42 s.", "Together these used 2.2 vCPU-hours."]}}